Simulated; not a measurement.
{"formula": "VPt6Sn", "space_group": "P4/mmm", "property": "Bader charges", "method": {"name": "r²SCAN, with Bader's analysis of the density", "program": "our DFT code", "known_error": "In our tests on over 100 crystals, our DFT code's and VASP's mean charges of an element differed by 0.01 e in the median, and by about 0.3 e at most, in perchlorates, where our DFT code's match a calculation with all the electrons."}, "notes": ["Sites are numbered by element in the order of the structure's list, and are given only where an element's atoms differ by 0.05 e or more.", "A Bader charge is not an oxidation state: in a salt it's usually smaller, and in an alloy it also counts how the atoms share the space.", "Our own script averages the atoms' charges, and gives any maximum of the density on a bond between two like atoms of a non-metal or metalloid to those atoms.", "Electrons between the atoms, as in an electride, count as an atom's unless the density has a maximum there.", "The values leave out spin–orbit coupling.", "The remaining notes are on the crystal's structure and ground state.", "r²SCAN can give a metal moments that are too large, or that the real one lacks, and can choose the wrong order."], "caution": "The crystal's structure or ground state is in some doubt; see the notes after the results.", "values": {"mean_charges_e": {"V": 1.45, "Pt": -0.44, "Sn": 1.19}, "charges_of_unlike_sites_e": {"Pt1": -0.39, "Pt2": -0.5, "Pt3": -0.44}, "mean_basin_volumes_Å3": {"V": 9.1, "Pt": 17.0, "Sn": 13.7}}, "structure": {"cell": {"a": 3.953, "c": 7.97}, "sites": [["V", "1a", 0, 0, 0], ["Pt", "1c", 0.5, 0.5, 0], ["Pt", "1d", 0.5, 0.5, 0.5], ["Pt", "4i", 0, 0.5, 0.238], ["Sn", "1b", 0, 0, 0.5]], "relaxed_in": "r²SCAN", "starting_structure": "a calculated one from the Alexandria database"}, "ground_state": {"method": "r²SCAN", "program": "our DFT code", "energy_above_hull_meV_per_atom": 3, "magnetic_order": "antiferromagnetic", "kind_of_order_is_decided_in_this_method": false}, "notes_on_the_results": {"notes": ["The remaining notes are on the crystal's structure and ground state.", "The magnetic order is undecided, since the lowest states are too close to rank with confidence."]}, "run_times": {"this_property": ["Our DFT code, r²SCAN single point with Bader charges (16 atoms, 392 k-points, spin-polarised): 46 s on 16 vCPUs (AMD EPYC)."]}}